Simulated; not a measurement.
{"layers_of": "Al", "formula": "Al", "series": "Only the coverage changes.", "face": "Mo(110)", "about": "Part of a network of reactions for the thermal atomic layer deposition of Mo on itself. The slab was cut from the crystal at rev-vdW-DF2's lattice (a = 3.149 Å), and is 6.7 Å thick, with its lowest 50% of atoms held. In rev-vdW-DF2's tests of this slab with Cl, CO and an adatom, a finer k-mesh than the energies' moved an energy of adsorption by up to 0.03 eV (1.5%), a wider cell (where the site was the same) by 0.02 eV (0.8%), and more held layers by 0.02 eV (0.9%), where the percentages are of those energies' mean size. ", "method": "Plane-wave PAW DFT in our DFT code. rev-vdW-DF2 made the structures and vibrations, from starts that learned potentials proposed, and r²SCAN+rVV10, optB88-vdW and RPBE are single points on those structures. optB88-vdW is close kin to rev-vdW-DF2, so their agreement shows little. RPBE has no dispersion, so it binds large fragments too weakly, to the slab and to each other. A star marks what is adsorbed. Energies are electronic, with no zero-point energy unless they say so. PET-MAD ran with D3 dispersion. The slab is Mo64, with its lowest 32 atoms held, in a cell of 1.12 nm² by 22.5 Å, with a dipole correction. Its k-mesh is 2×2 shifted for structures and 3×3 for energies, which are extrapolated from a Gaussian smearing of 0.2 eV. Each energy had a search for lower electronic states. rev-vdW-DF2's also tested for a magnet, and the other methods have spin only where it found one. Each layer is the lowest that was found with every copy whole and touching the slab, and with no atom of the slab over about 1.8 Å from its site. It has to repeat with the cell, so an order that doesn't fit is missed. Copies may not come within bonding distance, of about 1.25 single bonds, except by metal, Si or B atoms, or as bare P. Nothing here tests a layer against breaking up, or against a compound of the film.", "known_errors": ["Against 9 binding energies of H, O and small molecules on Ru, Rh and Ir, derived from measurements, the mean absolute error was 0.33 eV (29% of the mean size) in rev-vdW-DF2, 0.49 (43%) in r²SCAN+rVV10, 0.33 (29%) in optB88-vdW and 0.29 (25%) in RPBE. In rev-vdW-DF2, all of them were too strong. RPBE's error is mostly that of NH₃ and two alkanes, which it binds too weakly or not at all. In rev-vdW-DF2, 7 differences between them of over 0.2 eV (0.61 on average) were 25% off, and 100% had the right sign. So rev-vdW-DF2 missed our pass mark (0.2 eV and 25%, with differences under 50% off and 85% right in sign). Trends between faces are barely tested. No measured case had a halogen, a precursor or a large ligand, or was on Mo or a compound.", "Against the 7 densest layers seen in vacuum on Ru and Rh, the mean absolute error was 0.10 of a layer (17% of the mean size) in rev-vdW-DF2, 0.14 (23%) in r²SCAN+rVV10, 0.10 (17%) in optB88-vdW and 0.08 (14%) in RPBE. Ours end where one more molecule binds by under 30 kT, partly at assumed temperatures, and Cl's and Br's were 56% and 31% too dense in rev-vdW-DF2, though slow sticking may limit the measured ones. Against 2 measured falls of binding with coverage on Ru, the mean absolute error was 0.18 eV (41% of the mean size) in rev-vdW-DF2, 0.15 (34%) in r²SCAN+rVV10, 0.18 (40%) in optB88-vdW and 0.07 (16%) in RPBE. So rev-vdW-DF2 met our pass mark (20% in the layers, and 0.2 eV and 50% in the falls). No measured case was of a large ligand, or on Mo or a compound.", "For 42 random fragments and faces, a search twice as long from another seed differed by 0.010 eV a copy on average over 216 counts (4% of their mean change with coverage), and 0.24 at worst, where no atom of the slab had moved by over 0.8 Å. Where one had, it was 0.037 eV a copy on average over 69 counts (11% of their mean change with coverage), and 0.23 at worst.", "In 54 random cases with no spin in the narrower cells, VASP's r²SCAN+rVV10 gave the changes in a copy's mean energy with coverage within 0.011 eV of this program's on average (2.4% of their mean size), and 0.05 eV at worst."], "search": "At each count the learned potential PET-MAD began 64 to 112 relaxations, of ordered and random arrangements and of changes to the lowest. Another learned potential also ranked the lowest, with short anneals. DFT relaxed up to 4 of each count, and a lower one may exist.", "reaction": "Al(solid) → Al*", "how_to_read": "A further copy's energy is the mean for those added since the row before. Structures have z from the clean slab's highest atom. Only the last listed copy vibrates, with everything else still, and it needn't be a typical one.", "clean_face_in_rev-vdW-DF2": {"sides_Å": [[10.91, 0.0], [-3.64, 10.28]], "repeats_of_its_smallest_cell": 16, "work_function_eV": 4.84, "highest_atoms_Å": "Mo 0.00 0.00 -2.14; Mo -0.91 2.57 -2.14; Mo -1.82 5.14 -2.14; Mo -2.73 7.71 -2.14; Mo 2.73 0.00 -2.14; Mo 1.82 2.57 -2.14; Mo 0.91 5.14 -2.14; Mo 0.00 7.71 -2.14; Mo 5.45 0.00 -2.14; Mo 4.54 2.57 -2.14; Mo 3.64 5.14 -2.14; Mo 2.73 7.71 -2.14; Mo 8.18 0.00 -2.14; Mo 7.27 2.57 -2.14; Mo 6.36 5.14 -2.14; Mo 5.45 7.71 -2.14; Mo 0.91 1.28 0.00; Mo 0.00 3.86 0.00; Mo -0.91 6.43 0.00; Mo -1.82 9.00 0.00; Mo 3.64 1.29 0.00; Mo 2.73 3.86 0.00; Mo 1.82 6.43 0.00; Mo 0.91 9.00 0.00; Mo 6.36 1.29 0.00; Mo 5.45 3.86 0.00; Mo 4.54 6.43 0.00; Mo 3.64 9.00 0.00; Mo 9.09 1.29 0.00; Mo 8.18 3.86 0.00; Mo 7.27 6.43 0.00; Mo 6.36 9.00 0.00"}, "layers": [{"copies": 1, "per_nm²": 0.9, "each_further_copy_eV": {"rev-vdW-DF2": -0.53, "r²SCAN+rVV10": -0.48, "optB88-vdW": -0.6, "RPBE": -0.36, "range": "0.24 eV, 49% of their mean size (0.12 eV without RPBE)", "signs": "agree"}, "in_rev-vdW-DF2": {"copies_by_their_bonds": {"Al to 4 Mo": 1}, "bonds_to_the_slab_Å": {"Al–Mo": "2.56 to 2.92"}, "mean_bader_charge_e": 0.47, "work_function_eV": 4.67, "largest_move_of_a_slab_atom_Å": 0.07, "the_last_copy's_wavenumbers_cm-1": "114 200 281", "structure_Å": "Al 1.82 2.57 1.96"}}, {"copies": 4, "per_nm²": 3.6, "each_further_copy_eV": {"rev-vdW-DF2": -0.84, "r²SCAN+rVV10": -0.89, "optB88-vdW": -0.85, "RPBE": -0.73, "range": "0.16 eV, 19% of their mean size (0.05 eV without RPBE)", "signs": "agree"}, "mean_of_all_copies_eV": {"rev-vdW-DF2": -0.76, "r²SCAN+rVV10": -0.79, "optB88-vdW": -0.79, "RPBE": -0.64}, "in_rev-vdW-DF2": {"copies_by_their_bonds": {"Al to 4 Mo": 4}, "bonds_to_the_slab_Å": {"Al–Mo": "2.61 to 3.10"}, "to_the_nearest_other_copy_Å": "2.74", "contacts_of_bonding_length_between_copies": {"Al–Al": 4}, "mean_bader_charge_e": 0.33, "work_function_eV": 4.53, "largest_move_of_a_slab_atom_Å": 0.12, "the_last_copy's_wavenumbers_cm-1": "181 206 248", "structure_Å": "Al 0.94 5.12 2.12; Al 4.52 2.59 2.12; Al 3.67 5.19 2.05; Al 1.78 2.52 2.05"}}, {"copies": 6, "per_nm²": 5.3, "each_further_copy_eV": {"rev-vdW-DF2": -0.87, "r²SCAN+rVV10": -0.93, "optB88-vdW": -0.87, "RPBE": -0.77, "range": "0.16 eV, 19% of their mean size (0.06 eV without RPBE)", "signs": "agree"}, "mean_of_all_copies_eV": {"rev-vdW-DF2": -0.8, "r²SCAN+rVV10": -0.83, "optB88-vdW": -0.82, "RPBE": -0.68}, "in_rev-vdW-DF2": {"copies_by_their_bonds": {"Al to 4 Mo": 6}, "bonds_to_the_slab_Å": {"Al–Mo": "2.62 to 3.29"}, "to_the_nearest_other_copy_Å": "2.71 to 2.74", "contacts_of_bonding_length_between_copies": {"Al–Al": 8}, "mean_bader_charge_e": 0.3, "work_function_eV": 4.52, "largest_move_of_a_slab_atom_Å": 0.16, "the_last_copy's_wavenumbers_cm-1": "130 241 249", "structure_Å": "Al 1.05 5.16 2.12; Al 4.74 2.50 2.19; Al 3.83 5.05 2.17; Al 1.87 2.55 2.07; Al 2.76 7.56 2.13; Al 5.59 -0.11 2.11"}}, {"copies": 8, "per_nm²": 7.1, "each_further_copy_eV": {"rev-vdW-DF2": -0.93, "r²SCAN+rVV10": -1.01, "optB88-vdW": -0.91, "RPBE": -0.86, "range": "0.15 eV, 16% of their mean size (0.10 eV without RPBE)", "signs": "agree"}, "mean_of_all_copies_eV": {"rev-vdW-DF2": -0.83, "r²SCAN+rVV10": -0.88, "optB88-vdW": -0.84, "RPBE": -0.73}, "in_rev-vdW-DF2": {"copies_by_their_bonds": {"Al to 4 Mo": 8}, "bonds_to_the_slab_Å": {"Al–Mo": "2.68 to 3.26"}, "to_the_nearest_other_copy_Å": "2.73", "contacts_of_bonding_length_between_copies": {"Al–Al": 16}, "mean_bader_charge_e": 0.28, "work_function_eV": 4.56, "largest_move_of_a_slab_atom_Å": 0.1, "the_last_copy's_wavenumbers_cm-1": "147 223 235", "structure_Å": "Al 5.35 7.86 2.18; Al 6.26 5.28 2.18; Al 7.16 2.71 2.18; Al 9.21 5.00 2.18; Al 8.07 0.14 2.18; Al 10.11 2.42 2.18; Al 8.30 7.57 2.18; Al 7.39 10.14 2.18"}}, {"copies": 10, "per_nm²": 8.9, "each_further_copy_eV": {"rev-vdW-DF2": -0.98, "r²SCAN+rVV10": -1.0, "optB88-vdW": -1.0, "RPBE": -0.79, "range": "0.21 eV, 22% of their mean size (0.02 eV without RPBE)", "signs": "agree"}, "mean_of_all_copies_eV": {"rev-vdW-DF2": -0.86, "r²SCAN+rVV10": -0.9, "optB88-vdW": -0.87, "RPBE": -0.74}, "in_rev-vdW-DF2": {"copies_by_their_bonds": {"Al to 4 Mo": 10}, "bonds_to_the_slab_Å": {"Al–Mo": "2.61 to 3.28"}, "to_the_nearest_other_copy_Å": "2.73 to 2.84", "contacts_of_bonding_length_between_copies": {"Al–Al": 17}, "mean_bader_charge_e": 0.29, "work_function_eV": 4.43, "largest_move_of_a_slab_atom_Å": 0.14, "the_last_copy's_wavenumbers_cm-1": "116 217 251", "structure_Å": "Al 7.11 10.23 2.22; Al 5.52 0.12 2.18; Al -2.57 7.76 2.22; Al 0.76 5.38 2.15; Al -0.76 2.62 2.20; Al 5.49 7.78 2.15; Al 2.69 -0.07 2.16; Al 2.66 7.59 2.18; Al 8.94 5.10 2.20; Al 7.43 2.33 2.15"}}, {"copies": 12, "per_nm²": 10.7, "each_further_copy_eV": {"rev-vdW-DF2": -1.06, "r²SCAN+rVV10": -1.22, "optB88-vdW": -1.02, "RPBE": -0.99, "range": "0.23 eV, 21% of their mean size (0.20 eV without RPBE)", "signs": "agree"}, "mean_of_all_copies_eV": {"rev-vdW-DF2": -0.89, "r²SCAN+rVV10": -0.95, "optB88-vdW": -0.9, "RPBE": -0.78}, "in_rev-vdW-DF2": {"copies_by_their_bonds": {"Al to 4 Mo": 12}, "bonds_to_the_slab_Å": {"Al–Mo": "2.66 to 3.18"}, "to_the_nearest_other_copy_Å": "2.74 to 2.84", "contacts_of_bonding_length_between_copies": {"Al–Al": 24}, "mean_bader_charge_e": 0.27, "work_function_eV": 4.44, "largest_move_of_a_slab_atom_Å": 0.1, "the_last_copy's_wavenumbers_cm-1": "157 223 240", "structure_Å": "Al 0.91 5.02 2.23; Al 10.00 2.57 2.18; Al 0.00 7.71 2.18; Al 5.45 7.71 2.18; Al 7.27 10.16 2.23; Al 2.73 0.12 2.23; Al 3.64 5.27 2.23; Al 1.82 10.16 2.23; Al 8.18 0.12 2.23; Al 4.55 2.57 2.18; Al -1.81 5.27 2.23; Al 6.36 5.02 2.23"}}, {"copies": 14, "per_nm²": 12.5, "each_further_copy_eV": {"rev-vdW-DF2": -0.66, "r²SCAN+rVV10": -0.72, "optB88-vdW": -0.59, "RPBE": -0.62, "range": "0.13 eV, 20% of their mean size (0.13 eV without RPBE)", "signs": "agree"}, "mean_of_all_copies_eV": {"rev-vdW-DF2": -0.86, "r²SCAN+rVV10": -0.92, "optB88-vdW": -0.85, "RPBE": -0.76}, "in_rev-vdW-DF2": {"copies_by_their_bonds": {"Al to 3 Mo": 8, "Al to 4 Mo": 6}, "bonds_to_the_slab_Å": {"Al–Mo": "2.65 to 3.32"}, "to_the_nearest_other_copy_Å": "2.69 to 2.86", "contacts_of_bonding_length_between_copies": {"Al–Al": 31}, "mean_bader_charge_e": 0.24, "work_function_eV": 4.5, "largest_move_of_a_slab_atom_Å": 0.12, "the_last_copy_is_bonded": "Al to 3 Mo", "the_last_copy's_wavenumbers_cm-1": "147 217 228", "structure_Å": "Al 1.82 2.46 2.19; Al 2.05 10.21 2.29; Al 4.73 2.48 2.22; Al 2.72 7.58 2.22; Al 3.83 5.07 2.25; Al 5.67 7.42 2.27; Al 4.82 10.01 2.33; Al 1.07 5.22 2.24; Al 7.66 2.30 2.29; Al -1.60 4.90 2.28; Al 6.59 4.85 2.29; Al 7.51 10.31 2.23; Al 8.55 7.59 2.23; Al -0.68 10.09 2.25"}}, {"copies": 16, "per_nm²": 14.3, "each_further_copy_eV": {"rev-vdW-DF2": -0.61, "r²SCAN+rVV10": -0.64, "optB88-vdW": -0.56, "RPBE": -0.56, "range": "0.08 eV, 14% of their mean size (0.08 eV without RPBE)", "signs": "agree"}, "mean_of_all_copies_eV": {"rev-vdW-DF2": -0.83, "r²SCAN+rVV10": -0.89, "optB88-vdW": -0.82, "RPBE": -0.73}, "in_rev-vdW-DF2": {"copies_by_their_bonds": {"Al to 3 Mo": 16}, "bonds_to_the_slab_Å": {"Al–Mo": "2.78 to 2.81"}, "to_the_nearest_other_copy_Å": "2.73", "contacts_of_bonding_length_between_copies": {"Al–Al": 48}, "mean_bader_charge_e": 0.2, "work_function_eV": 4.59, "largest_move_of_a_slab_atom_Å": 0.07, "the_last_copy's_wavenumbers_cm-1": "194 197 248", "structure_Å": "Al 5.88 7.41 2.30; Al 3.15 7.41 2.30; Al 8.61 -0.30 2.30; Al 8.61 7.41 2.30; Al 4.06 4.84 2.30; Al 6.79 4.84 2.30; Al 0.43 -0.30 2.30; Al -0.48 2.27 2.30; Al 7.70 2.27 2.30; Al 0.43 7.41 2.30; Al -1.39 4.84 2.30; Al 3.15 -0.30 2.30; Al 4.97 2.27 2.30; Al 5.88 -0.30 2.30; Al 1.33 4.84 2.30; Al 2.24 2.27 2.30"}}], "denser_layers": "With 17 copies PET-MAD's relaxations left no such layer: a copy rose out of contact with the slab (32 starts). DFT didn't try that count. So the last row is where the search ended, and a real layer may saturate before or after it.", "unevenness": "In rev-vdW-DF2 these counts lie above patches of a thinner and a denser layer: 4 (0.54 eV a cell), 6 (0.59 eV a cell), 8 (0.52 eV a cell), 10 (0.34 eV a cell). Either the copies gather into islands, or the cell or the search missed a lower arrangement.", "whether_the_methods_agree_on_further_copies": {"margin_eV": 0.05, "on_each_member's_sign": {"agree": 8, "disagree": 0}, "on_each_pair's_order": {"agree": 20, "disagree": 1, "too_close_to_tell": 7}}, "run_times": ["a search for a fragment's layers with the learned potential PET-MAD (82 atoms): 610 s on 16 vCPUs (AMD EPYC).", "anneals by molecular dynamics, and relaxations with a learned potential, and not DFT, 8 runs (65 to 80 atoms): 85 to 119 s each on one shared H100.", "relaxations with a learned potential, and not DFT, 8 runs (65 to 80 atoms): 1 to 2 s each on one shared H100.", "rev-vdW-DF2 relaxation of a slab in our DFT code, 29 runs (64 to 80 atoms): 29 to 51 s each on 16 vCPUs (AMD EPYC).", "rev-vdW-DF2 single point on a slab in our DFT code, with a search for lower electronic states, 10 runs (64 to 80 atoms): 19 to 242 s each on 16 vCPUs (AMD EPYC).", "r²SCAN+rVV10 single point on a slab in our DFT code, with a search for lower electronic states, 9 runs (64 to 80 atoms): 102 to 149 s each on 16 vCPUs (AMD EPYC).", "optB88-vdW single point on a slab in our DFT code, with a search for lower electronic states, 9 runs (64 to 80 atoms): 37 to 52 s each on 16 vCPUs (AMD EPYC).", "RPBE single point on a slab in our DFT code, with a search for lower electronic states, 9 runs (64 to 80 atoms): 29 to 56 s each on 16 vCPUs (AMD EPYC).", "rev-vdW-DF2 force constants of an adsorbate by finite differences in our DFT code, 8 runs (65 to 80 atoms): 68 to 206 s each on 16 vCPUs (AMD EPYC, Intel Xeon)."]}